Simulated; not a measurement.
{"formula": "C12H13O9Rb", "space_group": "P-1", "property": "Bader charges", "method": {"name": "r²SCAN+rVV10, with Bader's analysis of the density", "program": "our DFT code", "known_error": "In our tests on over 100 crystals, our DFT code's and VASP's mean charges of an element differed by 0.01 e in the median, and by about 0.3 e at most, in perchlorates, where our DFT code's match a calculation with all the electrons."}, "notes": ["Sites are numbered by element in the order of the structure's list, and are given only where an element's atoms differ by 0.05 e or more.", "A Bader charge is not an oxidation state: in a salt it's usually smaller, and in an alloy it also counts how the atoms share the space.", "Our own script averages the atoms' charges, and gives any maximum of the density on a bond between two like atoms of a non-metal or metalloid to those atoms.", "The remaining notes are on the crystal's structure and ground state.", "The gap in r²SCAN+rVV10 is typically 20 to 30% too narrow, by our tests."], "structure": {"cell": {"a": 8.076, "b": 9.593, "c": 9.591, "alpha": 117.82, "beta": 93.9, "gamma": 100.11}, "sites": [["Rb", "2i", 0.2097, 0.0616, 0.3178], ["H", "2i", 0.0003, 0.435, 0.8111], ["H", "2i", 0.0033, 0.3975, 0.5342], ["H", "2i", 0.0884, 0.8215, 0.4259], ["H", "2i", 0.1575, 0.1378, 0.989], ["H", "2i", 0.1721, 0.6961, 0.035], ["H", "2i", 0.2489, 0.8461, 0.5466], ["H", "2i", 0.2647, 0.6681, 0.3225], ["H", "2i", 0.2763, 0.5329, 0.4896], ["H", "2i", 0.2813, 0.4715, 0.9642], ["H", "2i", 0.3397, 0.0866, 0.7716], ["H", "2i", 0.4196, 0.8125, 0.9961], ["H", "2i", 0.5089, 0.6954, 0.7262], ["H", "2i", 0.4758, 0.4037, 0.074], ["C", "2i", 0.0067, 0.7501, 0.8951], ["C", "2i", 0.114, 0.4691, 0.627], ["C", "2i", 0.118, 0.4958, 0.7938], ["C", "2i", 0.1561, 0.6809, 0.9142], ["C", "2i", 0.2385, 0.2538, 0.753], ["C", "2i", 0.2575, 0.5415, 0.6036], ["C", "2i", 0.2686, 0.4364, 0.8371], ["C", "2i", 0.3091, 0.914, 0.8752], ["C", "2i", 0.3257, 0.7643, 0.8872], ["C", "2i", 0.3937, 0.6365, 0.7487], ["C", "2i", 0.4381, 0.5216, 0.8118], ["C", "2i", 0.4708, 0.5962, 0.3025], ["O", "2i", 0.0418, 0.2462, 0.2258], ["O", "2i", 0.0659, 0.1937, 0.9756], ["O", "2i", 0.1133, 0.1582, 0.6525], ["O", "2i", 0.21, 0.823, 0.4375], ["O", "2i", 0.2709, 0.0242, 0.9972], ["O", "2i", 0.3105, 0.5754, 0.2417], ["O", "2i", 0.3385, 0.9238, 0.7517], ["O", "2i", 0.362, 0.2094, 0.8059], ["O", "2i", 0.4641, 0.3, 0.5611]], "relaxed_in": "r²SCAN+rVV10", "starting_structure": "a measured one from the Crystallography Open Database"}, "values": {"mean_charges_e": {"Rb": 0.92, "H": 0.28, "C": 0.57, "O": -1.26}, "charges_of_unlike_sites_e": {"H1": 0.02, "H2": 0.08, "H3": 0.63, "H4": 0.66, "H5": 0.02, "H6": 0.64, "H7": 0.65, "H8": 0.06, "H9": 0.08, "H10": 0.66, "H11": 0.05, "H12": 0.04, "H13": 0.06, "C1": 1.68, "C2": -0.07, "C3": 0.04, "C4": 0.02, "C5": 1.69, "C6": -0.05, "C7": 0.01, "C8": 1.72, "C9": 0.02, "C10": 0.05, "C11": 0.02, "C12": 1.66}, "mean_basin_volumes_Å3": {"Rb": 27.3, "H": 4.3, "C": 6.7, "O": 16.7}}, "ground_state": {"method": "r²SCAN+rVV10", "program": "our DFT code", "energy_above_hull_meV_per_atom": 152, "magnetic_order": "none"}, "run_times": {"this_property": ["Our DFT code, r²SCAN+rVV10 single point with Bader charges (70 atoms, 64 k-points): 53 s on 16 vCPUs (AMD EPYC)."]}}